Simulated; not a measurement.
{"material": "amorphous SiO₂/largely crystalline HfO₂ with an oxide layer of 50% Ga and 50% Po", "family": "dipole layers between amorphous silica and largely crystalline hafnia", "design": {"dopant": "Ga", "codopant": "Po", "share": 50}, "added_cations_1e14_per_cm2": {"Ga": 3.63, "Po": 3.63}, "method": "Learned potentials made this structure. NEP89 quenched the two films, and PET-MAD relaxed them, and then, with every mass set to 25 u, melted the middle of the stack at 5000 K, held it at 3200 K for 4.5 ps, cooled it to 1400 K in 9 ps and then to 100 K, and relaxed it. r²SCAN at 500 eV (PAW, Γ point, dipole correction) then relaxed it for up to 12 steps, towards 0.12 eV/Å. Atoms tagged 0 stayed where the potentials put them, and those tagged 2 moved as one body. The undoped stacks' and crystalline oxides' values were calculated beforehand in the DFT code, with the same PAW files. A threshold shift is the vacuum step of a blank, which is the same stack with a layer of HfO₂, less this stack's.", "check_against_measurements": "This method missed its check: for six elements, differences between mean shifts were 0.32 V off, where 0.25 was allowed and predicting no change gives 0.44. That supports a large change's direction, and not its size. The other quantities are unchecked. No measured shift was compared for Ga. No measured shift was compared for Po.", "limits": "There is no silicon channel, gate metal or fixed charge, and the layer was put at the interface by hand. The potentials have no explicit long-range electrostatics. PET-MAD's energies favour large dipoles more than r²SCAN's do, so it probably exaggerates differences between layers. The slab's free faces can set its gap. The melt's height is fixed by an assumed volume for each oxide, which the added thickness mostly repeats.", "note": "This is one small glass. Its step scatters from glass to glass by 0.6 to 1.2 V, depending on the layer, so only the mean of many is a prediction. A state's shares are as the DFT code divides it among the atoms, and another division would give other shares.", "zero_of_the_shifts": "The blank only adds HfO₂ to HfO₂, which should shift nothing, yet its vacuum step lies 0.26 ± 0.05 V from that of the stack with no layer, for an unknown cause. So the zero of these shifts is unsure by about that much, and those from the blank were mostly more negative than the measured ones.", "threshold_shift_of_all_cells_V": {"mean": -0.516, "standard_error": 0.066, "cells": 127, "mean_from_the_stack_with_no_layer": -0.252}, "r2SCAN": {"vacuum_step_hafnia_less_silica_eV": -1.804, "slab_gap_eV": 4.16, "highest_filled_state_shares": {"O": 0.93, "Si": 0.0, "Hf": 0.03, "Po": 0.01, "Ga": 0.02}, "lowest_empty_state_shares": {"O": 0.48, "Si": 0.01, "Hf": 0.09, "Po": 0.39, "Ga": 0.04}, "threshold_shift_V": 0.422, "largest_force_left_eV_per_angstrom": 0.139, "dopants": {"Ga": {"effective_coordination_number": 4.05, "oxygen_bond_angstrom": 1.868, "share_of_its_oxygens_on_Si": 0.2, "share_of_its_oxygens_on_Hf": 0.47}, "Po": {"effective_coordination_number": 3.34, "oxygen_bond_angstrom": 2.051, "share_of_its_oxygens_on_Si": 0.36, "share_of_its_oxygens_on_Hf": 0.36}}, "Si_O_Si_bridges": 44, "oxygens_on_one_Si": 8, "O_O_bonds": 0}, "structure_from_the_learned_potentials": {"cell_angstrom": [10.5, 10.5, 29.0], "elements": "O O O O O O O O Si O Si O O O Si O Si O O Si O Si O O Si Si Si O O O Si O O O Si O Si O O O Si O O O O O O O O Si Si Si Si O Si O O O O Si O O Si O Si O Si O O O Si Si Hf O O Hf Hf O O O O Hf O O O O O Hf O Hf O O O O Hf O O Hf O Hf O Hf O O O O O O Hf O O O O Hf Hf Hf O Hf O O Hf O O O Hf O Hf O O O Hf Hf O O Hf O Hf O O O Hf O Hf O Po O O Ga O O O Po O O O Ga Ga O O O Ga Po O O O Po", "tags": "0010101011011011001010000001111001010101011010001010001011110011101010112121222212122121111211212112121222112222121121221121221221221121111212111111111111111111111111", "positions_angstrom": [[5.346, 7.885, 5.496], [6.791, 5.822, 5.897], [4.335, 8.477, 12.571], [0.037, 2.566, 6.712], [5.914, 6.696, 11.46], [3.437, 4.273, 8.131], [8.326, 5.901, 12.123], [1.665, 0.792, 5.744], [3.098, 9.579, 12.428], [5.662, 0.437, 9.866], [1.586, 2.216, 6.506], [7.251, 5.0, 9.888], [10.315, 9.19, 10.291], [2.336, 8.826, 7.242], [7.016, 10.242, 9.316], [1.608, 3.347, 9.81], [7.77, 0.373, 6.345], [4.191, 5.452, 5.872], [6.335, 4.289, 12.308], [1.474, 7.513, 7.719], [5.517, 1.876, 12.097], [8.383, 5.905, 6.166], [7.542, 0.557, 7.94], [5.347, 9.317, 7.692], [9.937, 8.491, 5.956], [5.214, 8.133, 8.807], [2.143, 9.734, 5.881], [0.963, 4.523, 12.025], [3.282, 6.187, 11.558], [4.169, 8.039, 9.99], [9.21, 9.737, 11.363], [5.153, 6.782, 7.892], [8.458, 3.424, 8.031], [3.726, 3.677, 12.606], [2.932, 2.97, 8.946], [3.551, 0.325, 11.516], [5.375, 6.476, 6.295], [0.784, 2.069, 13.607], [8.534, 5.994, 7.791], [1.995, 8.788, 11.585], [9.028, 3.075, 6.533], [8.596, 2.305, 13.646], [9.887, 4.739, 9.79], [8.937, 9.77, 6.046], [0.196, 6.964, 11.586], [9.098, 7.178, 5.419], [3.725, 9.862, 5.44], [1.899, 6.135, 6.939], [8.116, 10.492, 10.467], [8.52, 4.809, 8.902], [4.421, 7.301, 11.428], [2.922, 4.879, 6.7], [5.168, 9.394, 6.064], [10.449, 7.977, 7.41], [9.936, 1.832, 12.791], [0.84, 8.941, 5.177], [6.708, 8.602, 9.401], [9.953, 2.604, 11.343], [9.819, 0.261, 12.434], [0.357, 3.801, 10.715], [6.382, 10.398, 5.631], [2.355, 1.893, 7.892], [0.916, 8.061, 10.652], [4.064, 2.395, 9.904], [5.285, 3.242, 12.935], [8.192, 1.866, 5.837], [4.702, 1.251, 10.854], [2.261, 3.598, 5.908], [1.548, 7.371, 9.326], [8.988, 4.465, 5.682], [9.402, 7.025, 12.565], [6.963, 5.448, 11.417], [4.074, 2.461, 23.398], [9.496, 7.593, 19.618], [2.785, 4.214, 23.768], [5.762, 7.836, 18.273], [1.408, 4.213, 22.298], [0.286, 9.464, 22.001], [8.066, 5.956, 21.807], [8.06, 9.458, 21.807], [9.43, 4.407, 19.408], [4.07, 9.461, 23.399], [1.861, 9.487, 18.193], [5.539, 5.962, 22.0], [5.224, 7.711, 23.819], [7.001, 4.213, 20.223], [2.812, 9.462, 21.815], [5.683, 4.126, 18.496], [7.059, 2.625, 18.198], [0.336, 4.149, 17.934], [6.829, 0.692, 16.438], [8.03, 7.71, 23.759], [6.974, 0.755, 20.075], [5.192, 7.704, 16.371], [1.407, 7.714, 22.3], [8.686, 8.47, 12.257], [2.779, 0.712, 23.77], [3.201, 9.477, 19.703], [1.668, 7.708, 20.089], [4.076, 5.961, 23.396], [9.52, 0.648, 19.934], [6.659, 4.213, 22.293], [1.688, 2.592, 18.198], [10.471, 7.714, 23.823], [5.226, 4.212, 23.82], [2.782, 7.714, 23.771], [9.755, 9.517, 17.939], [1.657, 4.202, 20.209], [9.319, 9.461, 23.391], [2.816, 5.965, 21.814], [0.288, 2.464, 22.002], [5.535, 9.464, 22.003], [4.215, 0.725, 19.994], [9.321, 2.463, 23.391], [5.787, 0.789, 18.392], [0.486, 0.757, 18.393], [5.222, 0.713, 23.822], [3.074, 2.475, 19.676], [8.029, 0.714, 23.756], [10.469, 0.712, 23.82], [0.521, 7.704, 18.125], [9.691, 2.307, 18.129], [8.032, 4.215, 23.768], [6.952, 7.784, 20.175], [6.652, 0.713, 22.29], [8.062, 2.47, 21.808], [8.473, 9.4, 19.726], [0.291, 5.964, 22.007], [10.473, 4.211, 23.822], [4.598, 9.62, 18.142], [1.405, 0.713, 22.298], [9.32, 5.96, 23.394], [4.668, 4.908, 17.062], [1.605, 5.876, 18.134], [6.655, 7.713, 22.29], [4.536, 2.365, 18.155], [2.809, 5.893, 19.744], [4.169, 7.484, 19.465], [1.688, 0.723, 20.084], [2.814, 2.459, 21.816], [8.193, 5.995, 19.711], [5.536, 2.464, 22.002], [8.399, 2.474, 19.694], [9.76, 6.236, 17.249], [2.571, 9.566, 15.966], [2.581, 9.971, 13.899], [7.363, 5.685, 15.324], [4.369, 4.186, 15.474], [4.176, 4.326, 19.816], [7.164, 9.387, 18.182], [5.507, 3.059, 14.538], [2.484, 5.171, 13.188], [6.764, 5.992, 18.307], [10.427, 3.524, 16.046], [7.97, 8.239, 15.714], [1.28, 2.439, 15.284], [8.965, 6.638, 15.636], [1.514, 0.814, 16.304], [9.357, 0.672, 15.838], [1.14, 8.17, 16.13], [8.224, 9.838, 16.521], [6.09, 7.113, 14.672], [2.615, 3.707, 15.168], [4.504, 5.747, 14.368], [9.876, 6.748, 14.069], [8.218, 2.315, 15.678]]}, "structure_after_r2SCAN": {"cell_angstrom": [10.5, 10.5, 29.0], "elements": "O O O O O O O O Si O Si O O O Si O Si O O Si O Si O O Si Si Si O O O Si O O O Si O Si O O O Si O O O O O O O O Si Si Si Si O Si O O O O Si O O Si O Si O Si O O O Si Si Hf O O Hf Hf O O O O Hf O O O O O Hf O Hf O O O O Hf O O Hf O Hf O Hf O O O O O O Hf O O O O Hf Hf Hf O Hf O O Hf O O O Hf O Hf O O O Hf Hf O O Hf O Hf O O O Hf O Hf O Po O O Ga O O O Po O O O Ga Ga O O O Ga Po O O O Po", "tags": "0010101011011011001010000001111001010101011010001010001011110011101010112121222212122121111211212112121222112222121121221121221221221121111212111111111111111111111111", "positions_angstrom": [[5.346, 7.885, 5.496], [6.791, 5.822, 5.897], [4.302, 8.494, 12.547], [0.037, 2.566, 6.712], [5.893, 6.717, 11.461], [3.437, 4.273, 8.131], [8.27, 5.939, 12.186], [1.665, 0.792, 5.744], [3.078, 9.607, 12.352], [5.681, 0.456, 9.859], [1.586, 2.216, 6.506], [7.262, 5.029, 9.89], [10.311, 9.224, 10.279], [2.336, 8.826, 7.242], [7.022, 10.247, 9.308], [1.632, 3.369, 9.824], [7.77, 0.373, 6.345], [4.191, 5.452, 5.872], [6.301, 4.274, 12.23], [1.474, 7.513, 7.719], [5.43, 1.854, 12.128], [8.383, 5.905, 6.166], [7.542, 0.557, 7.94], [5.347, 9.317, 7.692], [9.937, 8.491, 5.956], [5.214, 8.133, 8.807], [2.143, 9.734, 5.881], [0.912, 4.546, 12.024], [3.262, 6.206, 11.484], [4.157, 8.08, 9.977], [9.212, 9.774, 11.353], [5.153, 6.782, 7.892], [8.458, 3.424, 8.031], [3.686, 3.72, 12.553], [2.932, 2.97, 8.946], [3.515, 0.297, 11.371], [5.375, 6.476, 6.295], [0.718, 2.201, 13.581], [8.534, 5.994, 7.791], [1.95, 8.755, 11.613], [9.028, 3.075, 6.533], [8.513, 2.363, 13.493], [9.892, 4.762, 9.773], [8.937, 9.77, 6.046], [0.137, 6.963, 11.53], [9.098, 7.178, 5.419], [3.725, 9.862, 5.44], [1.899, 6.135, 6.939], [8.111, 10.519, 10.467], [8.52, 4.809, 8.902], [4.398, 7.319, 11.397], [2.922, 4.879, 6.7], [5.168, 9.394, 6.064], [10.449, 7.977, 7.41], [9.904, 1.882, 12.732], [0.84, 8.941, 5.177], [6.709, 8.606, 9.407], [9.961, 2.594, 11.261], [9.825, 0.291, 12.435], [0.358, 3.817, 10.688], [6.382, 10.398, 5.631], [2.355, 1.893, 7.892], [0.886, 8.069, 10.628], [4.09, 2.425, 9.89], [5.231, 3.27, 12.886], [8.192, 1.866, 5.837], [4.693, 1.254, 10.818], [2.261, 3.598, 5.908], [1.544, 7.378, 9.325], [8.988, 4.465, 5.682], [9.38, 7.064, 12.547], [6.945, 5.471, 11.409], [4.316, 2.846, 23.211], [9.701, 7.994, 19.535], [3.027, 4.6, 23.581], [5.953, 8.219, 18.075], [1.65, 4.598, 22.112], [0.528, 9.849, 21.815], [8.308, 6.342, 21.621], [8.302, 9.843, 21.62], [9.641, 4.768, 19.312], [4.312, 9.846, 23.212], [2.024, 9.822, 18.068], [5.781, 6.347, 21.814], [5.467, 8.097, 23.632], [7.206, 4.59, 20.016], [3.054, 9.847, 21.629], [5.891, 4.504, 18.299], [7.266, 2.971, 17.981], [0.514, 4.505, 17.8], [6.904, 1.019, 16.18], [8.272, 8.095, 23.573], [7.174, 1.137, 19.896], [5.249, 8.006, 16.2], [1.65, 8.099, 22.113], [8.664, 8.506, 12.233], [3.022, 1.097, 23.583], [3.401, 9.843, 19.525], [1.886, 8.066, 19.922], [4.318, 6.346, 23.209], [9.721, 1.008, 19.789], [6.901, 4.598, 22.106], [1.903, 2.953, 18.006], [10.713, 8.099, 23.636], [5.468, 4.597, 23.634], [3.024, 8.1, 23.585], [9.931, 9.863, 17.796], [1.885, 4.572, 20.012], [9.561, 9.846, 23.204], [3.058, 6.35, 21.628], [0.53, 2.849, 21.815], [5.777, 9.849, 21.816], [4.438, 1.101, 19.79], [9.563, 2.848, 23.205], [5.946, 1.157, 18.237], [0.668, 1.114, 18.252], [5.464, 1.098, 23.636], [3.275, 2.862, 19.483], [8.271, 1.099, 23.569], [10.711, 1.098, 23.633], [0.693, 8.059, 18.036], [9.925, 2.689, 18.034], [8.274, 4.6, 23.582], [7.15, 8.173, 19.967], [6.894, 1.098, 22.104], [8.305, 2.856, 21.621], [8.656, 9.788, 19.554], [0.533, 6.35, 21.82], [10.715, 4.596, 23.635], [4.767, 9.989, 17.942], [1.648, 1.098, 22.111], [9.562, 6.346, 23.207], [4.799, 5.255, 16.893], [1.778, 6.25, 17.97], [6.897, 8.098, 22.103], [4.731, 2.752, 17.964], [3.03, 6.26, 19.555], [4.373, 7.86, 19.27], [1.919, 1.108, 19.907], [3.056, 2.844, 21.629], [8.42, 6.377, 19.488], [5.778, 2.849, 21.816], [8.594, 2.855, 19.523], [9.802, 6.574, 17.272], [2.67, 9.858, 15.832], [2.604, 10.128, 13.793], [7.415, 5.909, 15.308], [4.397, 4.388, 15.399], [4.401, 4.711, 19.63], [7.329, 9.807, 18.0], [5.497, 3.187, 14.496], [2.451, 5.223, 13.096], [6.931, 6.374, 18.121], [10.523, 3.928, 15.934], [8.065, 8.521, 15.653], [1.248, 2.701, 15.214], [9.006, 6.906, 15.626], [1.615, 1.094, 16.191], [9.445, 1.081, 15.805], [1.268, 8.46, 16.03], [8.378, 10.156, 16.364], [6.109, 7.24, 14.566], [2.649, 3.916, 15.079], [4.568, 5.912, 14.234], [9.907, 6.848, 14.046], [8.164, 2.586, 15.485]]}, "run_times": ["melt and quench of 2 cells with the learned potential PET-MAD, 64 runs (166 atoms): 2,006 to 6,921 s each on 4 vCPUs (AMD EPYC, Intel Xeon).", "r²SCAN relaxation, 128 runs (166 atoms): 451 to 1,874 s each on 16 vCPUs (AMD EPYC, Intel Xeon).", "HSE06 single point, 4 runs (166 atoms): 658 to 1,834 s each on 16 vCPUs (AMD EPYC, Intel Xeon)."]}